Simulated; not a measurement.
{"material": "amorphous Nb₀.₉Al₀.₁O₂.₄ on Ge", "family": "amorphous insulators on silicon, germanium and other cubic channels", "design": {"channel": "Ge", "host": "Nb", "guest": "Al", "share": 0.1, "nitrogen": 0}, "what": "one cell of amorphous Nb₀.₉Al₀.₁O₂.₄", "formula": "Al3Nb27O72", "method": "Quenched from the melt with the learned potential PET-MAD, which also gave the vibrations, and relaxed with its cell in r²SCAN (our DFT code). The gap with vibrations is from one snapshot, so its difference from the gap at rest is noisy. A gap is at Γ. It passes over one filled level for every 20 anions, and up to as many empty ones that are spread over fewer than ten atoms. Our DFT code is version 0.2.0, and VASP is version 6.6.1, in our patched build r10. PET-MAD gives forces in two ways, as the gradient of its energy and by a quicker direct prediction, which needn't agree with it. This cell was quenched with the gradient, and the glasses in the method's own check against measurements with the direct forces. The optical permittivity is from r²SCAN in VASP.", "check_against_measurements": {"summary": "This method failed its check, against internal photoemission from one group on 12 channels and photoemission from seven groups on silicon. Between channels, a change in the insulator's conduction edge over the channel's valence edge was 0.68 eV off (root mean square), where 0.5 was allowed and predicting no change gives 0.70. A change of insulator was 0.69 eV off for electrons, against 0.64, and 0.87 for holes, against 0.92. Without silica, both were about twice as far off as predicting no change. Against internal photoemission, the conduction edges of insulators other than silica lay 0.5 eV too low on silicon, on average, and 0.5 eV too high on germanium. Barriers for holes were 0.7 eV too high on average, and Al₂O₃'s and HfO₂'s on silicon 0.9 to 2.3 eV too high. Nine of the alloy channels weren't compared, SiGe among them. The channel's gap, which the barrier for electrons subtracts, is unchecked, as are the density, the permittivity and the bonds.", "properties": {}}, "caveats": ["By our own rule, a cell is partly crystallised if its cations' strongest Bragg peak is over half a perfect crystal's. Glassy ones have 0.15 to 0.4 of it, and some lie between.", "The hybrid's gaps of these glasses can miss those of real films by about 2 eV either way. Silica's is 9.9 eV against a measured 8.9 (Afanas'ev and Stesmans, 2000)."], "quench_ps": 14.1, "partly_crystallised": false, "density_g_cm3": 3.705, "optical_permittivity_zz": 3.884, "gap_ev": {"r2scan": 3.52, "hse06": 4.537, "dielectric_dependent_pbe0": 5.367, "dielectric_dependent_pbe0_with_vibrations": 5.019}, "cations": {"Al": {"anions_around": 4.0, "median_bond_angstrom": 1.756}, "Nb": {"anions_around": 5.148, "median_bond_angstrom": 1.925}}, "largest_force_left_ev_angstrom": 0.042, "structure_from_learned_potential": {"lattice_angstrom": [[11.927, 0.0, 0.0], [0.0, 11.927, 0.0], [0.0, 0.0, 11.927]], "sites_fractional": [["Al", 0.3208, 0.3132, 0.9523], ["Nb", 0.488, 0.9549, 0.4949], ["O", 0.0946, 0.2334, 0.4898], ["O", 0.112, 0.8659, 0.7491], ["Nb", 0.2087, 0.9452, 0.6513], ["O", 0.8838, 0.2627, 0.5798], ["O", 0.639, 0.3268, 0.7124], ["Nb", 0.2825, 0.7281, 0.0946], ["O", 0.8005, 0.7986, 0.259], ["O", 0.5344, 0.6437, 0.265], ["Al", 0.8196, 0.362, 0.4901], ["O", 0.9648, 0.4927, 0.0697], ["O", 0.6183, 0.202, 0.1101], ["O", 0.2437, 0.3274, 0.0756], ["Nb", 0.9644, 0.8161, 0.8044], ["Nb", 0.8914, 0.5815, 0.6625], ["O", 0.3586, 0.4788, 0.2047], ["O", 0.0382, 0.5362, 0.6697], ["O", 0.2825, 0.5713, 0.8019], ["O", 0.4457, 0.5056, 0.4103], ["Nb", 0.5625, 0.248, 0.5744], ["O", 0.7765, 0.0082, 0.0177], ["O", 0.6629, 0.4104, 0.9585], ["O", 0.8401, 0.5031, 0.5403], ["O", 0.5287, 0.2218, 0.3264], ["O", 0.3154, 0.9885, 0.7688], ["O", 0.5851, 0.8054, 0.8207], ["O", 0.4407, 0.9985, 0.3257], ["Nb", 0.6753, 0.3446, 0.1054], ["O", 0.7459, 0.0324, 0.816], ["Nb", 0.7575, 0.9161, 0.1508], ["Nb", 0.3046, 0.4619, 0.4654], ["O", 0.2579, 0.4443, 0.6137], ["Nb", 0.7362, 0.368, 0.8234], ["Nb", 0.1673, 0.451, 0.7519], ["O", 0.7341, 0.669, 0.6844], ["O", 0.3778, 0.1825, 0.926], ["O", 0.2427, 0.1314, 0.317], ["O", 0.1669, 0.0276, 0.1271], ["Nb", 0.0544, 0.5975, 0.0029], ["Nb", 0.6789, 0.9044, 0.9002], ["O", 0.1607, 0.7489, 0.0082], ["O", 0.9585, 0.1457, 0.0251], ["O", 0.8335, 0.4838, 0.7798], ["Nb", 0.0158, 0.2044, 0.6344], ["O", 0.9259, 0.9401, 0.1612], ["O", 0.5857, 0.8481, 0.3993], ["O", 0.043, 0.7437, 0.3653], ["O", 0.5631, 0.0902, 0.5161], ["O", 0.5212, 0.5947, 0.7741], ["Nb", 0.5154, 0.7121, 0.4037], ["O", 0.0792, 0.5175, 0.2557], ["Nb", 0.0167, 0.0623, 0.1413], ["Nb", 0.8751, 0.0848, 0.8879], ["O", 0.2478, 0.6991, 0.2418], ["O", 0.821, 0.3464, 0.1514], ["Nb", 0.434, 0.0798, 0.827], ["O", 0.3998, 0.1043, 0.1469], ["O", 0.2315, 0.3688, 0.3551], ["Nb", 0.2021, 0.7608, 0.3981], ["O", 0.5417, 0.0035, 0.9078], ["O", 0.5393, 0.8589, 0.6123], ["O", 0.6791, 0.3165, 0.4937], ["O", 0.2427, 0.3454, 0.8336], ["O", 0.2328, 0.5954, 0.4434], ["O", 0.6686, 0.0108, 0.2329], ["O", 0.8046, 0.8278, 0.8411], ["Nb", 0.9272, 0.705, 0.2621], ["O", 0.9522, 0.1207, 0.752], ["Nb", 0.1276, 0.2252, 0.341], ["O", 0.3754, 0.7704, 0.4276], ["O", 0.9669, 0.9566, 0.8937], ["O", 0.2224, 0.9023, 0.3262], ["O", 0.0773, 0.3184, 0.213], ["O", 0.8616, 0.5642, 0.2786], ["O", 0.3461, 0.9778, 0.5499], ["O", 0.0869, 0.5042, 0.8808], ["O", 0.404, 0.6653, 0.0028], ["O", 0.9333, 0.7407, 0.6661], ["O", 0.0107, 0.126, 0.2852], ["Nb", 0.5923, 0.7132, 0.686], ["Nb", 0.9463, 0.4303, 0.2344], ["Al", 0.4875, 0.5049, 0.2667], ["O", 0.9787, 0.7053, 0.1219], ["O", 0.4385, 0.3187, 0.5382], ["O", 0.5596, 0.647, 0.5407], ["O", 0.1852, 0.8246, 0.5411], ["O", 0.9792, 0.6918, 0.8903], ["O", 0.0725, 0.3201, 0.7109], ["O", 0.4992, 0.1581, 0.7138], ["Nb", 0.5342, 0.1137, 0.2312], ["Nb", 0.4109, 0.564, 0.8825], ["O", 0.6712, 0.8316, 0.0504], ["O", 0.2002, 0.5551, 0.0708], ["Nb", 0.2122, 0.436, 0.182], ["O", 0.8146, 0.2501, 0.876], ["Nb", 0.3031, 0.9976, 0.2231], ["O", 0.4222, 0.4233, 0.9432], ["O", 0.3392, 0.8745, 0.1252], ["O", 0.5937, 0.4287, 0.2023], ["O", 0.1212, 0.0642, 0.6189], ["O", 0.9015, 0.3598, 0.3665]]}, "structure_after_r2scan": {"lattice_angstrom": [[11.758, -0.013, -0.015], [-0.013, 11.95, 0.006], [-0.015, 0.006, 11.932]], "sites_fractional": [["Al", 0.3183, 0.3135, 0.9475], ["Nb", 0.4872, 0.9571, 0.4952], ["O", 0.1013, 0.2338, 0.4931], ["O", 0.1118, 0.8563, 0.7456], ["Nb", 0.2032, 0.9413, 0.6466], ["O", 0.8794, 0.2507, 0.5736], ["O", 0.6343, 0.3258, 0.7117], ["Nb", 0.2873, 0.7282, 0.0931], ["O", 0.782, 0.7926, 0.2553], ["O", 0.5375, 0.6507, 0.261], ["Al", 0.8197, 0.3599, 0.4911], ["O", 0.9698, 0.4942, 0.0748], ["O", 0.6174, 0.2118, 0.1125], ["O", 0.2447, 0.328, 0.073], ["Nb", 0.9621, 0.8102, 0.8014], ["Nb", 0.8887, 0.5778, 0.6691], ["O", 0.369, 0.4747, 0.2064], ["O", 0.0414, 0.5465, 0.6739], ["O", 0.2758, 0.575, 0.8106], ["O", 0.454, 0.5161, 0.413], ["Nb", 0.5576, 0.2515, 0.573], ["O", 0.7764, 0.0025, 0.0202], ["O", 0.6617, 0.4215, 0.9585], ["O", 0.8398, 0.4975, 0.5475], ["O", 0.5153, 0.2325, 0.3243], ["O", 0.3068, 0.9891, 0.766], ["O", 0.5834, 0.8041, 0.8165], ["O", 0.4412, 0.003, 0.3267], ["Nb", 0.6808, 0.3515, 0.1041], ["O", 0.7518, 0.0255, 0.8155], ["Nb", 0.7451, 0.916, 0.1539], ["Nb", 0.3156, 0.458, 0.468], ["O", 0.2642, 0.456, 0.6157], ["Nb", 0.7313, 0.3645, 0.8267], ["Nb", 0.1657, 0.4528, 0.7496], ["O", 0.7327, 0.6547, 0.7073], ["O", 0.3741, 0.1815, 0.9246], ["O", 0.2437, 0.1293, 0.3174], ["O", 0.1618, 0.0202, 0.1339], ["Nb", 0.0594, 0.5954, 0.0005], ["Nb", 0.6758, 0.9025, 0.9021], ["O", 0.1609, 0.7458, 0.0075], ["O", 0.9573, 0.1369, 0.0339], ["O", 0.8416, 0.4684, 0.7817], ["Nb", 0.0144, 0.2031, 0.6333], ["O", 0.9196, 0.9301, 0.1748], ["O", 0.5879, 0.8578, 0.3957], ["O", 0.0449, 0.7472, 0.3534], ["O", 0.5608, 0.0956, 0.5155], ["O", 0.5081, 0.5949, 0.7587], ["Nb", 0.5243, 0.7178, 0.4009], ["O", 0.0913, 0.5153, 0.2569], ["Nb", 0.0116, 0.0543, 0.1526], ["Nb", 0.8778, 0.0834, 0.8925], ["O", 0.2563, 0.6967, 0.2406], ["O", 0.828, 0.3475, 0.1513], ["Nb", 0.4268, 0.0811, 0.8221], ["O", 0.3995, 0.1034, 0.1445], ["O", 0.2407, 0.3664, 0.3575], ["Nb", 0.2046, 0.7496, 0.3978], ["O", 0.5406, 0.0053, 0.8967], ["O", 0.5389, 0.8602, 0.6094], ["O", 0.6757, 0.3181, 0.4928], ["O", 0.2411, 0.3425, 0.8268], ["O", 0.2363, 0.5921, 0.4407], ["O", 0.6662, 0.0192, 0.2353], ["O", 0.8035, 0.8209, 0.8537], ["Nb", 0.9228, 0.7164, 0.252], ["O", 0.96, 0.1443, 0.7698], ["Nb", 0.1305, 0.2255, 0.344], ["O", 0.3804, 0.7666, 0.433], ["O", 0.9678, 0.9551, 0.8849], ["O", 0.2308, 0.8951, 0.3258], ["O", 0.0809, 0.3175, 0.2155], ["O", 0.8728, 0.5713, 0.2771], ["O", 0.3411, 0.9778, 0.548], ["O", 0.0847, 0.494, 0.8842], ["O", 0.4102, 0.667, 0.0013], ["O", 0.9224, 0.7416, 0.6639], ["O", 0.0088, 0.1258, 0.2922], ["Nb", 0.5936, 0.7103, 0.6854], ["Nb", 0.9527, 0.4324, 0.2363], ["Al", 0.4965, 0.5101, 0.2691], ["O", 0.9701, 0.7058, 0.1106], ["O", 0.4325, 0.3268, 0.5346], ["O", 0.5898, 0.6566, 0.532], ["O", 0.1836, 0.819, 0.5376], ["O", 0.9814, 0.6819, 0.8801], ["O", 0.0708, 0.3295, 0.6934], ["O", 0.487, 0.1626, 0.7084], ["Nb", 0.5306, 0.1236, 0.231], ["Nb", 0.4104, 0.5656, 0.8815], ["O", 0.6522, 0.8366, 0.053], ["O", 0.2072, 0.5542, 0.0699], ["Nb", 0.22, 0.4348, 0.1828], ["O", 0.7955, 0.2434, 0.8897], ["Nb", 0.3042, 0.9939, 0.2269], ["O", 0.4209, 0.4236, 0.9376], ["O", 0.3417, 0.8738, 0.1244], ["O", 0.6068, 0.4355, 0.2074], ["O", 0.1054, 0.055, 0.6162], ["O", 0.9034, 0.3643, 0.3689]]}, "run_times": ["r²SCAN and HSE06 on the channel's crystal in our DFT code (8 atoms): 44 s on 16 vCPUs (Intel Xeon).", "melt and quench of the insulator on the channel with PET-MAD, 10 runs (233 atoms): 970 to 1,464 s each on 16 vCPUs (AMD EPYC).", "r²SCAN relaxation of the stack in our DFT code, 10 runs (233 atoms): 379 to 1,025 s each on 16 vCPUs (AMD EPYC, Intel Xeon).", "melt, quench and vibrations of the glass with PET-MAD, on its energy's gradient, 6 runs (102 atoms): 2,949 to 3,103 s each on 4 vCPUs (AMD EPYC).", "r²SCAN relaxation of the glass in our DFT code, 6 runs (102 atoms): 189 to 676 s each on 16 vCPUs (AMD EPYC, Intel Xeon).", "levels of the glass in our DFT code, once with HSE06 and twice with dielectric-dependent PBE0, 6 runs (102 atoms): 336 to 571 s each on 16 vCPUs (AMD EPYC, Intel Xeon)."]}